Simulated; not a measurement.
{"formula": "Ti3TaRh2", "space_group": "P4/mmm", "property": "optical response and colour of a metal", "method": {"name": "r²SCAN", "program": "dft", "known_error": "In our tests on 21 metals, its reflectance near 633 nm missed the measured one by 4 percentage points in the median, but by 19 to 28 in copper, TiN and AuAl₂, and in an earlier test by 38 in VN."}, "notes": ["The spectrum is that of independent particles, without local fields or spin–orbit coupling. The free electrons' damping isn't calculated, but taken as 0.1 eV. The transitions between bands are smeared by 0.1 eV, and their lifetimes, which would smooth peaks and dips, are left out.", "A reflectance is a flat surface's at normal incidence, and the colour is that of its mirror reflection in daylight. They and ε are means over polarisations. The film is free-standing and has that mean ε, and the sunlight is AM1.5G. The sphere is far smaller than the wavelength, and a value for a range is a mean over photon energy. The dip is the lowest clear local minimum from 390 to 750 nm, and its place is only rough.", "The lowest plasmon is taken as the first energy at which ε₁ rises through zero with an ε₂ under 2, or under 5 if that zero is sharp. The strongest peak of energy loss can lie far higher. Over 8 eV ε₁ often grazes zero, so the plasmon can be many eV wide, and another zero could have counted. Its energy hasn't been tested against measurement."], "values": {"unscreened_plasma_energy_of_free_electrons_eV": 4.33, "least_unscreened_plasma_energy_over_polarisations_eV": 2.37, "polarisation_of_plasmon_and_onset": "across c", "lowest_plasmon_eV": 12.48, "interband_onset_eV": null, "reflectance_percent": {"450 nm": 49, "550 nm": 50, "633 nm": 53, "650 nm": 54}, "permittivity_at_633_nm": {"ε1": -0.83, "ε2": 18}, "dip_in_reflectance": {"wavelength_nm": 500, "reflectance_percent": 47}, "interband_ε2": {"0.5 eV": 75, "0.75 eV": 59, "1 eV": 53, "1.25 eV": 39, "1.5 eV": 30, "2 eV": 18, "3 eV": 19, "5 eV": 10}, "plasmonic_quality_−ε1/ε2_at_633_nm": 0.05, "colour_CIELAB": {"L*": 76, "a*": 2, "b*": 2, "C*": 3}, "sunlight_absorbed_by_an_opaque_piece_percent": 39, "daylight_through_a_10_nm_film_percent": 25, "width_of_hyperbolic_range_eV": 0.0, "absorption_of_a_small_sphere_in_water_um2_per_um3": {"400 to 700 nm": 13, "700 to 1350 nm": 4.2}, "mean_interband_ε2_from_800_to_2500_nm": 49}, "structure": {"cell": {"a": 3.115, "c": 9.628}, "sites": [["Ti", "1a", 0, 0, 0], ["Ti", "2g", 0, 0, 0.3206], ["Ta", "1d", 0.5, 0.5, 0.5], ["Rh", "2h", 0.5, 0.5, 0.1545]], "relaxed_in": "r²SCAN", "starting_structure": "a calculated one from the Alexandria database"}, "ground_state": {"method": "r²SCAN", "program": "dft", "energy_above_hull_meV_per_atom": 39, "magnetic_order": "none"}, "notes_on_the_results": {"notes": ["The free electrons' plasma energy is 4.33 eV (5.0 across c and 2.4 along c). The plasmon is given for light polarised across c, where the crystal conducts best. That polarisation's ε₁ first rises through zero at 2.07 eV, but with an ε₂ of 17 that is too damped to count as a plasmon. The lowest zero that is sharp, or has little loss, is the plasmon at 12.48 eV.", "Up to 8 eV, the mean ε₂ of the transitions between bands has a local peak of 22 at 3.6 eV. For light polarised across c, the ε₂ of the transitions between bands is already over 1 at 0.3 eV, the lowest energy that is looked at, so no onset is given. A clear window, in which it stays under 1 just above the plasmon, is looked for only where the plasmon lies under 5 eV.", "At 633 nm, by axis, ε is −1.8 + 17i across c and 1.1 + 20i along c.", "The absorption of a small sphere of it in water has no strong, clear peak between 0.5 and 5 eV, but rises to 48 μm² per μm³ by 5 eV. The sphere's plasmon needs ε₁ near −3.5 and a small ε₂.", "From 0.3 eV, the lowest energy that is looked at, to 1.42 eV, ε₁ is negative for one polarisation and positive for another, and that is the widest of several such stretches. But to count as hyperbolic it has to be larger in size than ε₂ in both, and no such range is 0.05 eV wide. Within that stretch it comes nearest at 0.72 eV, where ε is −28 + 65i across c and 11 + 65i along c."]}, "run_times": {"this_property": ["r²SCAN single point with independent-particle optics (6 atoms, 588 k-points, 147-point k-mesh for the optics, 103 bands, k·p interpolation between the k-points): 51 s on 4 vCPUs (Intel Xeon)."]}}